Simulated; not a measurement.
{"property": "adsorption energy", "adsorbate": "TaCl5", "adsorbate_name": "tantalum pentachloride", "adsorbate_formula": "Cl5Ta", "surface": "bare Pd(111)", "series": ["Adsorption of compounds of Ta on bare Pd(111), changing the ligands", "Adsorption of the compounds MCl5 on bare Pd(111), changing the central atom M", "Adsorption of TaCl5 on the close-packed faces of bare metals, changing the metal"], "definition": "The energy of the slab with one adsorbate, less those of the relaxed clean slab and the free adsorbate, so that a negative one means binding. It has no zero-point, thermal or spin–orbit term.", "method": "Plane-wave PAW DFT, with a dipole correction and Gaussian smearing of 0.2 eV, extrapolated to none. r²SCAN+rVV10 relaxed the slabs at a cutoff of 570 eV with a shifted 2×2 mesh, and their energies are single points with a shifted 3×3 mesh. rev-vdW-DF2 and vdW-DF2 each relaxed the lowest structure and its references again, with no search of its own (so a looser form may be lower in it) and with the slab scaled to its own lattice, at 510 eV (570 for vdW-DF2). The free adsorbate is in a box, at Γ with 0.01 eV of smearing. The DFT code's cutoffs are the middle of a smooth edge, and its single points have its search for lower electronic states. The slab's runs have no spin, though r²SCAN+rVV10 would lower the clean one's free energy at this smearing by 0.43 eV by making it magnetic, which is probably an artefact.", "slab": "The slab was cut from the bulk crystal, with 4 atomic layers. The lowest 2 are held at the bulk's places. Its cell has 64 Pd, and one adsorbate on one side, which is 0.95 per nm².", "search": "The learned potential PET-MAD with D3 and another learned potential proposed poses from 208 starts and 48 further moves. DFT took a few steps in 10 trials, and went on to relax 4. The search was for the whole molecule, and didn't look for its reactions, whose products may lie much lower. Starts were put in contact, so a barrier may lie between the gas and a structure here.", "known_errors": "Against 16 measured energies of NH₃ and small organic molecules on Cu, Ag, Au and Pt, r²SCAN+rVV10 failed our check. It missed them by 0.22 eV on average (31% of their mean), always binding too strongly, and changes between like cases by 0.22 eV (42%). The other methods' errors in the energies were 11% in rev-vdW-DF2, 34% in vdW-DF2 and 55% in RPBE (4 cases). None of those adsorbates had Cl or Ta. Against the RPA on its own structures, on Cu, Ru, Mo and TiN, r²SCAN+rVV10 bound molecules more strongly by 0.42 eV on average (44%, in 38 cases), and atoms and radicals by 0.45 eV (12%, in 17). rev-vdW-DF2 did so by 21% and 13%. In 70 random cases, two searches that were at least as thorough as this one differed by over 0.05 eV in five (by up to 1.2 eV, or about 50%), and in a sixth only one of them found a minimum with the molecule whole. So a lower structure is missed in a few per cent or more. In 25 cases, 1.3 to 2 times the area moved the energy by 0.02 eV on average (1%), and 0.19 at most. On ten metallic faces two more held layers moved CO's and O's energies by 0.06 eV on average (2%), and by 0.13 at most.", "adsorption_energy_eV": {"r²SCAN+rVV10": -2.92, "rev-vdW-DF2": -2.35, "vdW-DF2": -1.16}, "agreement": "The 3 functionals agree on the sign. They span 1.76 eV, or 60% of r²SCAN+rVV10's value.", "log10_of_the_desorption_rate_per_s": {"about": "Only an estimate, which takes the binding energy for the barrier. Its prefactor of 1e16 per second is assumed, and could be off by two or three powers of ten. Each 0.1 eV of error in the energy is about another, and r²SCAN+rVV10 mostly binds too strongly, so the true rate is probably higher, and may lie outside the range. A reaction may come first.", "150 °C": {"r²SCAN+rVV10": -19, "range_over_the_functionals": [-19, 2]}, "300 °C": {"r²SCAN+rVV10": -10, "range_over_the_functionals": [-10, 6]}}, "in_r²SCAN+rVV10": {"geometry": {"about": "A bond here is a distance within 0.4 Å of the sum of two covalent radii, or 0.3 Å with H.", "binding": "Its Ta is bonded to 3 Pd of the surface; 4 of its Cl are each bonded to 1 Pd of the surface.", "bonds_to_the_surface": {"adsorbate Ta (which had bonds to 5 Cl) to surface Pd": {"ang": [2.6, 2.73, 2.74], "bond_index_ICOBI": [0.56, 0.41, 0.4]}, "adsorbate Cl (which had bonds to 1 Ta) to surface Pd": {"ang": [2.42, 2.45, 2.46, 2.48], "bond_index_ICOBI": [0.23, 0.21, 0.18, 0.17]}}, "height_of_its_lowest_Ta_over_the_outermost_Pd_ang": 2.2, "its_most_changed_bonds_free_and_adsorbed_ang": {"Ta–Cl": [[2.267, 2.466], [2.267, 2.421], [2.319, 2.473], [2.319, 2.419]]}, "largest_move_in_the_slab_but_for_H_ang": {"Pd": 0.09}, "shortest_distance_to_its_periodic_images_ang": 6.38}, "parts_of_the_energy_eV": {"straining_the_slab": 0.09, "straining_the_adsorbate": 2.14, "between_its_periodic_images_without_the_slab": 0.0, "joining_the_two_in_those_shapes": -5.15}, "rVV10's_term_within_the_whole_eV": -0.92, "bader_charges_e": {"net_on_the_adsorbate's_atoms": -0.26, "at_its_closest_bonds_before_and_after": {"adsorbate Ta (which had bonds to 5 Cl)": [2.56, 2.29], "adsorbate Cl (which had bonds to 1 Ta)": [-0.5, -0.5], "surface Pd": [-0.03, -0.09]}}, "dipole_of_the_free_adsorbate_debye": 0.01, "work_function_clean_and_covered_eV": [5.33, 5.75], "d_band_centre_of_the_clean_site_from_the_fermi_level_eV": {"Pd": -1.82}, "vibrations": {"about": "Harmonic and unscaled. The slab is fixed but for atoms bonded to the adsorbate (unless 6.5 or more times as heavy as their partner), so some modes are partly the slab's. The zero-point change is with all of it fixed. The adsorbed list has only modes with over 12% of their kinetic energy on the adsorbate, so it may lack the Pd–Ta stretching against the surface, in which mostly the slab's lighter atom moves. Modes against the surface are rough, and those under 100 cm⁻¹ aren't listed.", "free_per_cm": [406, 405, 405, 365, 332, 188, 187, 167, 141, 141], "adsorbed_per_cm": [351, 291, 273, 246, 236, 231, 216, 196, 179, 170, 152, 143, 138, 131, 127, 126, 117, 112, 108, 107, 100], "change_of_zero_point_energy_on_adsorption_eV": 0.0}, "other_relaxed_structures": [{"binding": "Its Ta is bonded to 3 Pd of the surface; 4 of its Cl are each bonded to 1 Pd of the surface.", "closest_bonds": ["adsorbate Ta (which had bonds to 5 Cl) to surface Pd, 2.51 Å", "adsorbate Ta (which had bonds to 5 Cl) to surface Pd, 2.82 Å"], "energy_from_the_same_zero_eV": -2.89}], "structure": {"about": "In Å, from the slab's nearest atom, with z along the outward normal.", "cell_ang": [[11.004, 0.0, 0.0], [-5.502, 9.529, 0.0], [0.0, 0.0, 28.0]], "adsorbate": ["Ta 2.59 1.70 2.15", "Cl 2.37 1.83 4.47", "Cl 0.28 0.85 2.25", "Cl 4.90 2.38 2.38", "Cl 3.35 -0.58 2.36", "Cl 2.00 4.10 2.21"], "nearest_atoms_of_the_slab": ["Pd 0.00 0.00 0.00", "Pd 2.78 4.81 -0.01", "Pd 4.17 2.41 0.03", "Pd 2.77 0.00 0.02", "Pd 1.41 2.38 -0.07", "Pd 0.01 4.78 -0.07", "Pd 4.17 -2.39 -0.07", "Pd 6.93 2.39 -0.07", "Pd -1.36 2.41 -0.08", "Pd 5.57 -0.01 -0.09", "Pd 5.57 4.79 -0.08", "Pd 1.41 -2.40 -0.08", "Pd 1.41 7.17 -0.08", "Pd -2.72 0.00 -0.08"]}}, "as_the_other_functionals_relaxed_it": {"rev-vdW-DF2": {"lattice_longer_by_percent": 0.6, "bond_from_its_Ta_to_Pd_ang": 2.62}, "vdW-DF2": {"lattice_longer_by_percent": 5.1, "bond_from_its_Ta_to_Pd_ang": 2.74}}, "orbital_levels_from_the_vacuum_eV": {"about": "An empty level within 1.2 eV of the vacuum is left out.", "r²SCAN+rVV10": {"free_adsorbate": {"highest_filled": -8.12, "lowest_empty": -4.33}}}, "runs_below": "They are those on the slab with its adsorbate, and any that ran out of memory. The references' had like inputs, and are left out with their warnings. The first steps were stopped after six on purpose, which the DFT code can call a failure.", "run_times": ["relaxations with a learned potential, and not DFT (70 atoms): 26 s on one shared H100.", "search for poses with the learned potential PET-MAD-S 1.6.0 and D3 (70 atoms): 947 s on 16 vCPUs (Intel Xeon).", "r²SCAN+rVV10 first steps from several poses in the DFT code, 3 runs (70 atoms): 1,002 to 1,424 s each on 8 vCPUs (AMD EPYC, Intel Xeon).", "r²SCAN+rVV10 relaxation, 4 runs (70 atoms): 139 to 879 s each on 8 vCPUs (Intel Xeon).", "r²SCAN+rVV10 forces at displaced structures, for vibrations, in the DFT code (70 atoms): 7,935 s on 8 vCPUs (Intel Xeon).", "run in the DFT code that needed more memory: 944 s on 8 vCPUs (Intel Xeon).", "r²SCAN+rVV10 single point (70 atoms): 477 s on 16 vCPUs (AMD EPYC).", "r²SCAN+rVV10 single point, 2 runs (70 atoms): 531 to 740 s each on 8 vCPUs (AMD EPYC, Intel Xeon).", "rev-vdW-DF2 relaxation (70 atoms): 476 s on 8 vCPUs (Intel Xeon).", "rev-vdW-DF2 single point (70 atoms): 146 s on 8 vCPUs (Intel Xeon).", "vdW-DF2 relaxation (70 atoms): 415 s on 8 vCPUs (Intel Xeon).", "vdW-DF2 single point (70 atoms): 125 s on 16 vCPUs (Intel Xeon)."]}